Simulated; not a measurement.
{"formula": "Li2CaGeO4", "space_group": "I-42m", "property": "point defect", "of": {"defect": "N on O's site"}, "method": {"name": "DD-RSH-CAM supercell at one k-point, with the atoms held where r²SCAN left them after a search in PBEsol, and corrected for its size", "program": "VASP 6.6.1, with our DFT code for the band gap and the permittivities, and pydefect 0.10.1 for the correction", "known_error": "Four deep acceptors' levels were 0.4 to 1.2 eV deeper than measured."}, "notes": ["Charges from +1 to −1 were calculated, in a supercell of 64 atoms whose images lie 9.8 Å apart. There, at one mean-value k-point, away from Γ, VASP relaxed eleven defect structures with PBEsol, and then, with r²SCAN, the best at each charge that the defect held. A relaxation stops, often at its first step in the second functional, once it is predicted to gain under 4 meV more in the first or 8 meV in the second, and that gain is counted. One that runs out of steps may have up to 50 meV left. The size correction (after Kumagai and Oba) uses a static permittivity of 8.2 to 12.1 by axis.", "Each charge's spin was chosen at a k-point that splits degenerate levels, and in PBEsol unless another came close there, so a higher one may be the true one. Only the nearest neighbours are listed, so longer bonds may be left out.", "In our tests on nine oxides of Zn, Cd or main-group metals, DD-RSH-CAM's gap was always wider than the measured one, by 0.7 eV on average. So this gap may be too wide, and levels may lie nearer one edge or both than is given.", "The remaining notes are on the crystal's structure and ground state.", "The gap in r²SCAN is typically 20 to 30% too narrow, by our tests."], "caution": "Some of these results are doubtful; see the notes after them.", "values": {"host_band_gap_eV": 8.19, "stable_charges": [1, 0, -1], "transition_levels": [{"charges": "+1/0", "above_valence_band_eV": 2.97, "below_conduction_band_eV": 5.22}, {"charges": "0/-1", "above_valence_band_eV": 4.37, "below_conduction_band_eV": 3.82}]}, "structure": {"cell": {"a": 5.124, "c": 6.583}, "sites": [["Li", "4d", 0, 0.5, 0.25], ["Ca", "2a", 0, 0, 0], ["Ge", "2b", 0, 0, 0.5], ["O", "8i", 0.2019, 0.2019, 0.3508]], "relaxed_in": "r²SCAN", "starting_structure": "a measured one from the Crystallography Open Database"}, "ground_state": {"method": "r²SCAN", "program": "our DFT code", "energy_above_hull_meV_per_atom": 0, "magnetic_order": "none"}, "notes_on_the_results": {"notes": ["VASP then ran DD-RSH-CAM on three of the defect's structures and on the perfect cell, with the atoms held. Those are the states that were stable in r²SCAN or might become so, and the hybrid hasn't tested any other charge. The valence-band top is the perfect cell's highest level, moved by r²SCAN's step from its k-point to the true top, and the gap of 8.2 eV is DD-RSH-CAM's by our DFT code. DD-RSH-CAM's share of exact exchange falls from 100% at short range to 32% at long range, which is the inverse of the crystal's electronic permittivity, and is half way between at 0.3 Å.", "As the Fermi level rises through the gap, the defect's charge goes from +1 to 0, then −1. (+1/0) lies 2.97 eV above the valence-band top and 5.22 eV below the conduction-band bottom. (0/−1) lies 4.37 eV above the valence-band top and 3.82 eV below the conduction-band bottom.", "Counting from the valence-band top, the study from r²SCAN's energies, in HSE06's gap of 6.2 eV, has (+1/0) at 1.45 eV; (0/−1) at 2.83 eV. That puts (+1/0) 4.73 eV and (0/−1) 3.35 eV below HSE06's conduction-band bottom.", "At a charge of −1, it has 1 Ge at 1.77 Å, 2 Li at 1.95 Å and 2 Ca at 2.31 to 2.54 Å, where O had 1 Ge at 1.76 Å, 2 Li at 1.96 Å and 2 Ca at 2.37 to 2.73 Å. At a charge of 0, with one unpaired electron and 79% of the atoms' spin on one N, it has 1 Ge at 1.83 Å, 2 Li at 2.06 Å and 2 Ca at 2.46 to 2.63 Å, where O had 1 Ge at 1.76 Å, 2 Li at 1.96 Å and 2 Ca at 2.37 to 2.73 Å. At a charge of +1, with two unpaired electrons and 83% of the atoms' spin on one N, it has 1 Ge at 1.89 Å, 2 Li at 2.17 Å and 1 Ca at 2.50 Å, where O had 1 Ge at 1.76 Å, 2 Li at 1.96 Å and 1 Ca at 2.37 Å.", "At a charge of −1, DD-RSH-CAM leaves a force of 0.9 eV/Å, net of any in the perfect cell, on an atom, so that state might gain up to some tenths of an eV by relaxing."]}, "run_times": {"this_property": ["Our DFT code, r²SCAN DFPT permittivity and Born charges with their ground state (8 atoms, 5×5×5 k-mesh, further k-points of its own for the field's response): 6 s on 4 vCPUs (AMD EPYC 9R45).", "Our DFT code, RPA@r²SCAN dielectric matrix at one q-point with its ground state (8 atoms, 2×2×2 k-mesh, 776 empty bands, 150 eV screening cutoff): 6 s on 4 vCPUs (AMD EPYC).", "Our DFT code, DD-RSH-CAM single point (8 atoms, 75 k-points): 8 s on 16 vCPUs (AMD EPYC).", "Our DFT code, DD-RSH-CAM's screened stand-in single point with band energies (8 atoms, 75 k-points, bands at 3 k-points): 21 s on 16 vCPUs (AMD EPYC).", "Our DFT code, r²SCAN single point (8 atoms, 5×5×5 k-mesh): 5 s on 4 vCPUs (AMD EPYC).", "Our DFT code, HSE06 single point with band energies (8 atoms, 75 k-points, bands at 3 k-points): 18 s on 16 vCPUs (AMD EPYC).", "Our DFT code, r²SCAN single point with band energies (8 atoms, 6×6×6 k-mesh, bands at 4 k-points): 7 s on 4 vCPUs (AMD EPYC).", "Our DFT code, r²SCAN DFPT Γ-point phonons, permittivity and Born charges with their ground state (8 atoms, 5×5×5 k-mesh, further k-points of its own for the field's response): 22 s on 4 vCPUs (AMD EPYC).", "pydefect, finite-size charge corrections, 12 runs: 2 s each on 4 vCPUs, summing to 24 s.", "Its runs, timed or not, include those on the perfect crystal, and the semilocal search for the defect's structures."]}}